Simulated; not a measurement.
{"formula": "GdU4N4S5", "space_group": "I4/mmm", "property": "magnetic ground state among collinear orders", "method": {"name": "r²SCAN", "program": "dft", "known_error": "On compounds of Ce, Yb and the actinides in our tests, it told rightly whether a magnet has a net moment or is an antiferromagnet in 29 of 41, and gave moments to 30 of 43 that have no magnetic order. Its competing phases and elements may have used any of our builds. Put on one zero, their energies agreed within 0.13 meV per atom in nine of ten, but about one magnetic run in fifty ended in another state."}, "notes": ["The moments are spins alone, and a site's is that within a sphere whose radius is about 0.4 of its atom's shortest bond.", "A label such as U1 counts that element's sites, in the structure's order.", "The values with spin–orbit coupling rest on a further run, with no atom moved and the spins started along c. All the others leave it out. A small change in an actinide's spin doesn't show that the coupling matters little.", "A partly filled 5f shell has several states in r²SCAN, and a calculation can end in one that is up to 0.1 eV per atom above the lowest, with another gap and another ranking of the magnetic orders. In our tests, r²SCAN's volumes for metals with moments on uranium ran from 4% too small to 7% too large. In our tests against measurement, r²SCAN bound U₂N₃ too strongly, by 0.12 to 0.15 eV per atom, though it had UN's formation energy right.", "The moments on uranium are the spins alone, without the orbital moment, which opposes the spin and is usually as large or larger. The real moments on uranium, and their order, may be quite different, and in many such metals they vanish.", "DFT can miss strong correlation in the 5f bands of uranium, so the real states at the Fermi level may be quite different.", "r²SCAN can give a metal moments that are too large, or that the real one lacks, and can choose the wrong order."], "caution": "Some of these results are doubtful; see the notes after them.", "values": {"magnetic_order": "ferrimagnetic", "kind_of_order_is_decided_in_this_method": false, "net_moment_μB_per_formula_unit": 2.11, "magnetisation_T": 0.098, "site_moments_μB": {"Gd": 6.96, "U1": -1.35, "U2": -0.94, "N": 0.13, "S1": -0.04, "S2": 0.07, "S3": 0.08}, "spin_polarisation_at_fermi_level_percent": -98, "with_spin_orbit": {"sizes_of_spin_moments_μB": {"Gd": 6.94, "U": {"from": 0.77, "to": 1.2}}, "net_spin_moment_μB_per_formula_unit": 2.71}, "without_it_on_the_same_k_points": {"sizes_of_spin_moments_μB": {"Gd": 6.96, "U": {"from": 0.94, "to": 1.35}}, "net_spin_moment_μB_per_formula_unit": 2.12}, "list_of_orders": [{"order": "the ground state's order (spins opposed in none of the U1–U2 pairs at 3.64 Å, none of the U1–U1 pairs at 4.95 Å, none at 5.37 Å and all of the Gd–U2 pairs at 4.96 Å)", "energy_meV_per_magnetic_atom": -1.1}, {"order": "parallel spins", "energy_meV_per_magnetic_atom": 0}, {"order": "spins opposed in none of the U1–U2 pairs at 3.64 Å, all of the U1–U1 pairs at 4.95 Å, none at 5.37 Å and none of the Gd–U2 pairs at 4.96 Å", "energy_meV_per_magnetic_atom": 2.5}, {"order": "spins opposed in all of the U1–U2 pairs at 3.64 Å, none of the U1–U1 pairs at 4.95 Å, none at 5.37 Å and none of the Gd–U2 pairs at 4.96 Å", "energy_meV_per_magnetic_atom": 35}]}, "structure": {"cell": {"a": 3.798, "c": 34.829}, "sites": [["Gd", "2a", 0, 0, 0], ["U", "4e", 0, 0, 0.1904], ["U", "4e", 0, 0, 0.3801], ["N", "8g", 0, 0.5, 0.152], ["S", "2b", 0, 0, 0.5], ["S", "4e", 0, 0, 0.0793], ["S", "4e", 0, 0, 0.2762]], "relaxed_in": "r²SCAN", "starting_structure": "a calculated one, made by putting other elements into a structure from the Materials Project or the Crystallography Open Database and relaxing it with the learned potential PET-OMat"}, "ground_state": {"method": "r²SCAN", "program": "dft", "energy_above_hull_meV_per_atom": 5}, "notes_on_the_results": {"notes": ["By their coarse meshes of k-points, the list's energies can be several meV off.", "The polarisation is averaged over about 0.1 eV, and is negative since it favours the minority spin.", "The magnetic order is undecided, since the lowest states are too close to rank with confidence. One of them has a net moment of 12.0 μB per formula unit, and the values are for another. Spins are parallel out to 4.95 Å, and opposed in all of the Gd–U2 pairs at 4.96 Å and in none of the Gd–Gd pairs at 5.37 Å.", "This is the lowest state found from 35 collinear starts. The list's distances and energies, per Gd or U atom, are from rougher runs with fewer k-points, on one structure close to the final one. With the two compared states relaxed and with the full k-points, this state lies 0.9 meV per Gd or U atom below parallel spins. The list leaves out further states, from +30 up.", "The starting structure's symmetry leaves electrons in a partly filled degenerate level, so strains that split it were tried too, and led to this state. Parallel spins weren't found with the same distortion, so the small difference between the two may hold more than a coupling of the spins.", "A distortion to a lower symmetry strains the crystal by up to 0.5% and shifts atoms by up to 0.03 Å, which is averaged out in the structure that is given. Before that averaging, U1 has 4 N (2 at 2.30 and 2 at 2.35 Å); U2 has 4 N (2 at 2.18 and 2 at 2.23 Å).", "Spin–orbit coupling takes the ground state's density of states at the Fermi level from 0.58 to 0.79 per eV per atom. So large a change may come from a sharp peak, and is then unreliable."]}}